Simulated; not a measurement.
{"formula": "Cs2W(O2)4", "space_group": "P2_1/c", "property": "relaxed structure and formation energy", "method": {"name": "r²SCAN", "program": "dft", "known_error": "On oxides and halides in our tests, it missed measured formation enthalpies by 0.07 eV per atom and volumes by 1% on average. Its competing phases and elements may have used any of our builds. Put on one zero, their energies agreed within 0.13 meV per atom in nine of ten, but about one magnetic run in fifty ended in another state."}, "notes": ["A learned potential took the relaxation's first steps, and DFT finished it. No distortion of lower symmetry was looked for, except any that an order of spins or orbitals brings, so the crystal may be unstable against one.", "The values with spin–orbit coupling rest on a further run, with no atom moved. All the others leave it out.", "The hull is built from a list of measured and predicted phases of these elements, in the same method. Most of those were relaxed by a learned potential and then loosely by DFT, which in a few left the potential's cell as it was.", "In our tests the cohesive energies of 22 transition metals missed by 0.4 eV per atom on average, and a compound carries its elements' errors in proportion.", "A label such as Cs1 counts that element's sites, in the structure's order.", "The formation energy is relative to bcc Cs, bcc W and O₂ molecules.", "Our list of phases has no other structure of this formula, so none was compared.", "The relaxed crystal is itself among the listed phases, one from the Materials Project.", "The gap in r²SCAN is typically 20 to 30% too narrow, by our tests."], "structure": {"cell": {"a": 7.147, "b": 8.995, "c": 13.963, "beta": 116.85}, "sites": [["Cs", "4e", 0.0132, 0.0218, 0.2682], ["Cs", "4e", 0.3444, 0.1892, 0.0912], ["W", "4e", 0.3169, 0.7192, 0.0848], ["O", "4e", 0.0867, 0.7023, 0.6116], ["O", "4e", 0.1435, 0.7365, 0.929], ["O", "4e", 0.2067, 0.5182, 0.077], ["O", "4e", 0.2699, 0.6276, 0.4748], ["O", "4e", 0.293, 0.635, 0.6826], ["O", "4e", 0.3619, 0.5572, 0.1877], ["O", "4e", 0.381, 0.2372, 0.847], ["O", "4e", 0.4398, 0.1462, 0.431]], "relaxed_in": "r²SCAN", "before_relaxation": {"source": "a calculated one from the Materials Cloud three-dimensional crystals database, as copied in the data set Massive Atomic Diversity", "space_group": "P2_1/c", "cell": {"a": 7.089, "b": 8.989, "c": 13.833, "beta": 116.86}, "sites": [["Cs", "4e", 0.0113, 0.0223, 0.2692], ["Cs", "4e", 0.3418, 0.189, 0.0898], ["W", "4e", 0.319, 0.7215, 0.0864], ["O", "4e", 0.084, 0.7015, 0.6122], ["O", "4e", 0.1442, 0.7346, 0.9282], ["O", "4e", 0.2127, 0.518, 0.0808], ["O", "4e", 0.2697, 0.6283, 0.4726], ["O", "4e", 0.2894, 0.6301, 0.683], ["O", "4e", 0.366, 0.5607, 0.192], ["O", "4e", 0.3763, 0.2312, 0.8437], ["O", "4e", 0.4308, 0.1511, 0.4269]]}}, "values": {"formation_energy_eV_per_atom": -1.255, "energy_above_hull_meV_per_atom": 268, "cohesive_energy_eV_per_atom": 4.17, "band_gap_eV": 2.89, "gap_is_direct": false, "least_direct_gap_eV": 2.92, "density_g_per_cm3": 4.79, "volume_Å3_per_atom": 18.2, "magnetic_order": "none", "formation_energy_with_spin_orbit_eV_per_atom": -1.249, "band_gap_with_spin_orbit_eV": 2.88, "least_direct_gap_with_spin_orbit_eV": 2.91, "dimensions_of_bonding": 3, "is_polar": false, "nearest_neighbours_Å": {"O–O": 1.48, "W–O": 1.95, "Cs–O": 3.01}, "neighbours": {"Cs1": "11 O at 3.03 to 3.44 Å [2 more O at 3.90 to 4.02 Å]", "Cs2": "12 O at 3.01 to 3.56 Å [1 more O at 3.85 Å]", "W": "8 O at 1.95 to 1.98 Å", "O1, O2, O4 and O5": "1 O at 1.48 Å, 1 W at 1.96 to 1.98 Å (O–O–W 67 to 69°) and 3 Cs at 3.07 to 3.43 Å", "O3, O6 and O8": "1 O at 1.48 Å, 1 W at 1.95 to 1.97 Å (O–O–W 67 to 68°) and 2 Cs at 3.01 to 3.20 Å", "O7": "1 O at 1.48 Å, 1 W at 1.97 Å (O–O–W 68°) and 4 Cs at 3.19 to 3.56 Å"}, "lowest_mixture_of_other_formulas": [{"formula": "Cs2WO4", "space_group": "Pnma", "share_of_atoms": 0.636, "formation_energy_eV_per_atom": -2.377, "structure_is_from": "the Materials Project"}, {"formula": "O2", "space_group": "C2/m", "share_of_atoms": 0.364, "formation_energy_eV_per_atom": -0.028, "structure_is_from": "the Materials Project"}], "energy_above_that_mixture_meV_per_atom": 268}, "notes_on_the_results": {"notes": ["No moments survive from a start with parallel spins.", "The band gap is indirect, from Γ to the zone-boundary point k = (0.5, 0, 0). The least direct gap lies at the zone-boundary point k = (0.5, 0, 0). Here k is in the reciprocal axes of the conventional cell."]}, "run_times": {"relaxation_and_ground_state": ["The learned potential PET-MAD, first guess at the structure, which DFT may not use (44 atoms): 22 s on 4 vCPUs (AMD EPYC).", "r²SCAN single point, 2 runs (44 atoms): 16 s (18 k-points, spin-polarised) and 45 s (48 k-points) on 16 vCPUs (Intel Xeon).", "r²SCAN single point (44 atoms, 12 k-points): 35 s on 4 vCPUs (Intel Xeon).", "r²SCAN relaxation (44 atoms, 18 k-points, 5 steps): 23 s on 16 vCPUs (Intel Xeon).", "r²SCAN single point with band energies, 3 runs (44 atoms, 18 k-points): from 18 s (bands at 10 k-points) to 35 s (bands at 55 k-points) on 16 vCPUs, summing to 76 s.", "r²SCAN+SOC single point with band energies (44 atoms, 12 k-points, bands at 14 k-points): 65 s on 16 vCPUs (Intel Xeon).", "Together these used 64 vCPU-minutes."]}}